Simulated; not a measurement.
{"formula": "Bi4TaO8Cl", "space_group": "P4/mmm", "property": "band gap under pressure", "method": {"name": "r²SCAN, from cells of slightly less and more volume with the shape and atoms relaxed, at 0 K", "program": "dft", "known_error": "In our tests of r²SCAN on nine mostly stiff crystals without moments, the gap's dE/d ln V was on average 1.0 eV from the measured one and its dE/dP 7 meV per GPa, though a soft crystal's error per GPa can be many times that."}, "notes": ["The slopes leave out spin–orbit coupling, which can change them.", "The remaining notes are on the crystal's structure and ground state.", "A real form can lie above another if it is made at high pressure or temperature. DFT can also misrank two forms, as r²SCAN puts rutile above anatase, and hcp Co above bcc.", "The gap in r²SCAN is typically 20 to 30% too narrow, by our tests.", "With spin–orbit coupling a gap in r²SCAN is usually too narrow, so it needn't be nearer the real one than the gap without."], "caution": "Some of these results are doubtful; see the notes after them.", "structure": {"cell": {"a": 3.876, "c": 14.092}, "sites": [["Bi", "2g", 0, 0, 0.3587], ["Bi", "2h", 0.5, 0.5, 0.1819], ["Ta", "1a", 0, 0, 0], ["O", "2f", 0, 0.5, 0], ["O", "2g", 0, 0, 0.1417], ["O", "4i", 0, 0.5, 0.2827], ["Cl", "1d", 0.5, 0.5, 0.5]], "relaxed_in": "r²SCAN", "starting_structure": "a calculated one from the Materials Project"}, "values": {"gap_slope_with_pressure_meV_per_GPa": null, "gap_slope_with_log_volume_eV": null, "least_direct_gap_slope_with_log_volume_eV": 0.91, "hydrostatic_bulk_modulus_GPa": 86.0}, "ground_state": {"method": "r²SCAN", "program": "dft", "energy_above_hull_meV_per_atom": 68, "band_gap_eV": 1.82, "band_gap_with_spin_orbit_eV": 1.56, "magnetic_order": "none"}, "notes_on_the_results": {"notes": ["With 2% less and more volume (steps of 0.02 in ln V), and the shape and atoms relaxed, the pressure changes by +1.83 and −1.61 GPa, which is a bulk modulus of 86.0 GPa. Each 1% of volume changes a by 0.13% and c by 0.75%.", "The r²SCAN gap changes by +83 meV when squeezed and by −64 meV when stretched. Those make no single slope. The squeezed side alone gives a dE/d ln V of −4.16 eV and the stretched side −3.19, and neither counts as a result.", "The least direct gap changes by −16 meV when squeezed and by +21 meV when stretched, so its dE/d ln V is 0.91 eV and its dE/dP is −10.6 meV per GPa.", "A small strain leads to a lower energy, so the structure may be unstable, and these results are for it with its symmetry kept.", "A slope of under 1 eV in the volume is within the method's error, so even its sign is unsure.", "The remaining notes are on the crystal's structure and ground state.", "The crystal lies 68 meV per atom above another structure of this formula, one from the Materials Project in space group Pbcn."]}, "run_times": {"this_property": ["r²SCAN relaxation in a fixed cell, 5 runs (14 atoms, 196 k-points): from 7 s (1 step) to 16 s (4 steps) on 16 vCPUs, summing to 65 s.", "r²SCAN single point with band energies, 3 runs (14 atoms, 50 k-points): from 11 s (bands at 25 k-points) to 14 s (bands at 39 k-points) on 4 vCPUs (AMD EPYC), summing to 38 s.", "Together these used 20 vCPU-minutes."]}}